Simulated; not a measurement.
{"formula": "Y3Au3Sb4", "space_group": "I-43d", "property": "point defect", "of": {"defect": "interstitial Au"}, "method": {"name": "DD-RSH-CAM supercell at one k-point, with the atoms held where r²SCAN left them after a search in PBEsol, and corrected for its size", "program": "VASP 6.6.1, with our DFT code for the band gap and the permittivities, and pydefect 0.10.1 for the correction"}, "notes": ["Where Au has a partly filled d or f shell, its levels are less sure, since its structures and spins come from semilocal functionals, and a hybrid too can misplace such a shell.", "Only its likeliest places were calculated, so a lower one may have been missed. Only the nearest neighbours are listed, so longer bonds may be left out.", "A shallow level's depth isn't the hybrid's own, since the model takes its mass and permittivity from the study in r²SCAN."], "caution": "The crystal's structure or ground state is in some doubt; see the notes after the results.", "values": {"host_band_gap_eV": 0.77, "stable_charges": [1, 0], "transition_levels": [{"charges": "+1/0", "above_valence_band_eV": 0.77, "below_conduction_band_eV": 0.0, "kind": "shallow donor"}]}, "structure": {"cell": {"a": 9.908}, "sites": [["Y", "12a", 0.375, 0, 0.25], ["Au", "12b", 0.875, 0, 0.25], ["Sb", "16c", 0.0867, 0.0867, 0.0867]], "relaxed_in": "r²SCAN", "starting_structure": "a measured one from the Crystallography Open Database"}, "ground_state": {"method": "r²SCAN", "program": "our DFT code", "energy_above_hull_meV_per_atom": 0, "magnetic_order": "none"}, "notes_on_the_results": {"notes": ["Charges from +3 to −3 were calculated, in a supercell of 60 atoms whose images lie 9.9 Å apart. There, at one mean-value k-point, away from Γ, VASP relaxed 15 defect structures with PBEsol, and then, with r²SCAN, the best at each charge that the defect held. A relaxation stops, often at its first step in the second functional, once it is predicted to gain under 4 meV more in the first or 8 meV in the second, and that gain is counted. One that runs out of steps may have up to 50 meV left. The size correction (after Kumagai and Oba) uses a static permittivity of 31.", "VASP then ran DD-RSH-CAM on three of the defect's structures and on the perfect cell, with the atoms held. Those are the states that were stable in r²SCAN or might become so, with any other spin that lay lowest in PBEsol but that neither of the two could hold, and the hybrid hasn't tested any other charge. The valence-band top is the perfect cell's highest level, moved by r²SCAN's step from its k-point to the true top, and the gap of 0.8 eV is DD-RSH-CAM's by our DFT code. These values leave out spin–orbit coupling, which narrows the ground state's gap by 0.07 eV. DD-RSH-CAM's share of exact exchange falls from 100% at short range to 4% at long range, which is the inverse of the crystal's electronic permittivity, and is half way between at 0.4 Å. Where a band edge is made of d levels whose shell isn't full, DD-RSH-CAM's gap can be far too wide: by 1 to 3 eV in the monoxides from MnO to NiO (Liu et al., 2020, J. Phys.: Condens. Matter 32, 015502). In our tests it is 0.7 eV too wide in TiO₂, whose shell is empty, and in LiCoO₂, whose cobalt has no moment, it is 6.5 eV where HSE06 gives 4.2.", "As the Fermi level rises through the gap, the defect's charge goes from +1 to 0. (+1/0) is shallow: no deeper state of its electron was found, and a hydrogen-like model with a calculated band mass of 0.33 free-electron masses binds it by under 0.01 eV. No negative state was found to be stable in the gap (though the crossing (+1/−1) lies only 0.32 eV inside the conduction band).", "Counting from the valence-band top, the study from r²SCAN's energies, in HSE06's gap of 1.0 eV, has (+1/0) shallow, under 0.01 eV from the conduction-band bottom by a hydrogen-like model.", "At a charge of +1, it has 2 Sb at 2.59 Å, 3 Y at 2.91 Å and 3 Au at 2.97 Å.", "The remaining notes are on the crystal's structure and ground state.", "Without spin–orbit coupling, a narrow gap in r²SCAN of a compound of Sb, Te, Hg or Tl can be too wide as well as too narrow."], "on_the_method": {"known_error": "This sort of defect wasn't checked systematically, but donors' levels deeper than 0.1 eV were 0.4 eV from measured ones on average, and anion vacancies' 0.2 eV."}}, "run_times": {"this_property": ["Our DFT code, r²SCAN DFPT permittivity and Born charges with their ground state (20 atoms, 4×4×4 k-mesh, further k-points of its own for the field's response): 1.9 min on 16 vCPUs (AMD EPYC).", "Our DFT code, RPA@r²SCAN dielectric matrix at one q-point with its ground state (20 atoms, 1 k-point, 2,029 empty bands, 150 eV screening cutoff): 80 s on 16 vCPUs (AMD EPYC).", "Our DFT code, DD-RSH-CAM single point (20 atoms, 32 k-points): 2.9 min on 16 vCPUs (AMD EPYC).", "Our DFT code, DD-RSH-CAM's screened stand-in single point with band energies (20 atoms, 32 k-points, bands at 1 k-point): 3.6 min on 16 vCPUs (AMD EPYC).", "Our DFT code, r²SCAN single point (20 atoms, 3×3×3 k-mesh): 10 s on 4 vCPUs (AMD EPYC).", "Our DFT code, HSE06 single point with band energies (20 atoms, 32 k-points, bands at 1 k-point): 2.7 min on 16 vCPUs (AMD EPYC).", "Our DFT code, r²SCAN single point with band energies (20 atoms, 32 k-points, bands at 4 k-points): 15 s on 4 vCPUs (AMD EPYC).", "Our DFT code, r²SCAN DFPT Γ-point phonons, permittivity and Born charges with their ground state (20 atoms, 4×4×4 k-mesh, further k-points of its own for the field's response): 4.9 min on 16 vCPUs (AMD EPYC).", "pydefect, finite-size charge corrections, 20 runs: 2 to 4 s each on 4 vCPUs, summing to 59 s.", "Its runs, timed or not, include those on the perfect crystal, and the semilocal search for the defect's structures."]}}